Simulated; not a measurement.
{"formula": "C13H11ClN2O2", "space_group": "P-1", "property": "spin–orbit splittings at the band edges", "method": {"name": "r²SCAN with spin–orbit coupling", "program": "dft", "known_error": "In our tests on 11 semiconductors with no atom heavier than tellurium, r²SCAN's split-off energies were typically 5% under the measured ones (in Carrier and Wei, arXiv:cond-mat/0403409), while its gaps are usually too narrow, and its spin splittings have had only one test against measurement (Sakano et al., arXiv:1205.3005)."}, "notes": ["The bands, and so the gap, were made self-consistent with spin–orbit coupling, with no atom moved.", "The crystal has an inversion, which with time reversal keeps every level twofold, so no band's spins are split.", "Coordinates of k are in the reciprocal axes of the conventional cell.", "The remaining notes are on the crystal's structure and ground state.", "In a crystal of molecules, the gap in r²SCAN+rVV10 was typically 35 to 45% narrower than by G₀W₀ in our tests."], "structure": {"cell": {"a": 4.857, "b": 9.79, "c": 12.407, "alpha": 104.82, "beta": 95.93, "gamma": 99.66}, "sites": [["C", "2i", 0.0144, 0.0459, 0.3591], ["C", "2i", 0.098, 0.3981, 0.7699], ["C", "2i", 0.1175, 0.3619, 0.9554], ["C", "2i", 0.155, 0.7305, 0.0818], ["C", "2i", 0.1612, 0.693, 0.2673], ["C", "2i", 0.1749, 0.8566, 0.6659], ["C", "2i", 0.2607, 0.7538, 0.5814], ["C", "2i", 0.2893, 0.7552, 0.189], ["C", "2i", 0.287, 0.8676, 0.7772], ["C", "2i", 0.3125, 0.7253, 0.3832], ["C", "2i", 0.4525, 0.6719, 0.6083], ["C", "2i", 0.4761, 0.7864, 0.8056], ["C", "2i", 0.4392, 0.3116, 0.2804], ["H", "2i", 0.0567, 0.2646, 0.5527], ["H", "2i", 0.1102, 0.0627, 0.6539], ["H", "2i", 0.171, 0.037, 0.302], ["H", "2i", 0.1258, 0.0828, 0.4451], ["H", "2i", 0.2092, 0.4544, 0.7176], ["H", "2i", 0.2469, 0.7808, 0.0221], ["H", "2i", 0.2886, 0.3742, 0.2588], ["H", "2i", 0.4218, 0.4953, 0.9035], ["H", "2i", 0.4962, 0.8253, 0.2165], ["H", "2i", 0.4408, 0.2004, 0.1074], ["H", "2i", 0.5196, 0.5976, 0.5406], ["O", "2i", 0.2566, 0.3894, 0.0514], ["O", "2i", 0.4263, 0.2517, 0.599], ["N", "2i", 0.1504, 0.7315, 0.4667], ["N", "2i", 0.2265, 0.4244, 0.8763], ["Cl", "2i", 0.1869, 0.9904, 0.8871]], "relaxed_in": "r²SCAN+rVV10", "starting_structure": "a measured one from the Crystallography Open Database"}, "values": {"r²SCAN_gap_without_the_coupling_eV": 3.39, "r²SCAN_gap_with_the_coupling_eV": 3.39, "valence_top_at": "zone-boundary point k = (0.5, 0, 0)", "conduction_bottom_at": "near k = (−0.27, 0.58, 0.06)", "valence_spin_splitting_meV": 0, "valence_spin_splitting_coefficient_α_eV_Å": 0, "conduction_spin_splitting_meV": 0, "conduction_spin_splitting_coefficient_α_eV_Å": 0}, "ground_state": {"method": "r²SCAN+rVV10", "program": "dft", "energy_above_hull_meV_per_atom": 221, "magnetic_order": "none"}, "notes_on_the_results": {"notes": ["Without the coupling, neither edge is a threefold level that lies clear of the other bands, so no split-off energy is given.", "The remaining notes are on the crystal's structure and ground state.", "Its volume ends 7% smaller than in the measured structure from which it began. The calculation leaves out thermal and zero-point expansion."]}, "run_times": {"this_property": ["r²SCAN single point, 2 runs (58 atoms): 13 s (20 k-points) and 25 s (84 k-points) on 16 vCPUs (Intel Xeon).", "r²SCAN single point with band energies, 2 runs (58 atoms, 20 k-points): 21 s (bands at 102 k-points) and 34 s (bands at 52 k-points) on 16 vCPUs (Intel Xeon).", "r²SCAN+SOC single point with band energies (58 atoms, 20 k-points, with a search for the band edges over many further k-points): 34 s on 16 vCPUs (Intel Xeon).", "Together these used 34 vCPU-minutes."]}}